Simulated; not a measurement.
{"property": "binding of a point defect to a dislocation", "host": "SiC", "host_structure": "4H", "dislocation": "basal 30° Shockley partial", "burgers_vector": "1/3⟨1-100⟩, 1.78 Å long", "line": "⟨11-20⟩", "glide_plane": "(0001)", "core": "C core", "form": "glide set, with its core atoms paired along the line", "defect": "Cu in place of Si", "series": ["Substitutes for Si, and its vacancy, at the basal 30° Shockley partial (C core) in 4H-SiC, by defect", "Cu in place of Si at the dislocations of 4H-SiC, by dislocation"], "definition": "The defect's energy in the perfect crystal less that at its best place found at the core, each over the same cell without it, so that a positive value means attraction. The defect is defined by the atoms added and removed, and may take any shape. The main value has the Fermi level at the middle of each method's own gap, and on each side the charge that HSE06 makes stable there, among those found. The cores' own bands keep their filling.", "cell": "A periodic cell of 896 atoms, 12.3 Å long along the line, has two straight dislocations of opposite sign, joined by a ribbon of single Shockley stacking fault. Each lies 17 Å from the nearest other, and the cell was strained to cancel its mean stress, except along the line. The two cores are chemically unlike. One dislocation takes the defect.", "method": "Plane-wave PAW DFT in our DFT code, at 0 K, with no vibrations or spin–orbit coupling. Every run has a cutoff of 330 eV (the middle of its fade, and below the program's default for many elements) and Gaussian smearing of 0.01 eV. r²SCAN relaxed the structures, at its own lattice. The values in HSE06 and a dielectric-dependent r²SCAN hybrid (15.1% exact exchange, which is 1/ε∞ in r²SCAN) are single points on those. Each supercell's energy follows our DFT code's search for lower electronic states, magnetic ones included. The reference is a perfect supercell of 896 atoms with the same length along the line. Forces are under 0.02 eV/Å, at the k-point (¼, ¼, ¼). Charged cells have Kumagai and Oba's correction, with r²SCAN's static permittivity (a mean of 10.0), and the two cells are aligned by the potential at the atoms farthest from the cores. A charge counts only where our own test finds its carriers bound to the defect, and not spread through the cell or along a core. A carrier that only a hybrid's own relaxation would trap is missed.", "search": "At the core the learned potential PET-MAD made 68 relaxations, from unlike sites and from random leaps. At each charge of the main search another learned potential relaxed 48 starts. DFT relaxed 16 structures: the lowest of those and some sites picked for their strain or bonding, and at other charges its own lowest and some with a bond opened. The perfect crystal was searched likewise, with 15 in DFT.", "known_errors": "This kind of calculation missed its small check against measurements. In Si, r²SCAN binds neutral O 44% and neutral B 90% more strongly than measured, and neutral Au 53% more weakly, though measurements average over sites. A weaker check of sites, mostly against images of nitride alloys, passed with 9 of 10: in eight cases in GaN, AlN and diamond (four from one experiment) r²SCAN puts the solute on the observed side of the core, as its size alone would, and in GaN it picks the dislocation that gathers more Al, but not the one that gathers more Mg. Binding energies in other hosts, and the charge levels, are unchecked. In 15 repeats, a cell with 1.8 times the atoms changed r²SCAN's binding by 0.025 eV (3%) on average, and by up to 0.08 eV (20%) for a charged dopant in GaAs. In 5, a longer line changed it by 0.016 eV (1%) on average. In 29 random cases, two searches from different seeds, one twice as wide and neither with exchanges of atoms, gave main values within 0.05 eV in 25. For a vacancy and an interstitial in SiC they differed by 0.6 and 0.7 eV (19 and 66%). In 6 cases the energy at some charge differed by over 0.1 eV, so the other charges and the levels are less sure. On 67 bindings in 14 semiconductors, r²SCAN in VASP differed by 0.024 eV (2%) on average, and at most by 0.18 eV (43%), for Cu in InP. That leaves out five in which VASP ended in another spin state, and those in which it gave no value. In 58 tests of r²SCAN, PBEsol and RPBE on small cells, these settings gave forces within 0.5% of those at 600 eV with the default cores.", "charge": {"at_the_core": -1, "in_the_perfect_crystal": -1}, "binding_energy_eV": {"r²SCAN": 1.79, "HSE06": 1.84, "dielectric-dependent r²SCAN hybrid": 1.78}, "agreement": "All find attraction. They span 0.06 eV, or 3% of their mean size.", "by_charge": {"+3": {"r²SCAN at the core": "not calculated", "r²SCAN in the perfect crystal": "leaves holes in a band"}, "+1": {"r²SCAN at the core": "4 C at 1.96–2.06 Å, 0.0 μB, but not stable while the clean core is neutral, so the core itself may hold these carriers", "r²SCAN in the perfect crystal": "4 C at 1.99–2.00 Å, 2.0 μB"}, "0": {"r²SCAN at the core": "4 C at 2.01–2.06 Å, 1.0 μB", "r²SCAN in the perfect crystal": "4 C at 2.00–2.01 Å, 3.0 μB", "binding_eV": {"r²SCAN": 1.67, "HSE06": 1.73}}, "−1": {"r²SCAN at the core": "4 C at 2.01–2.07 Å, 0.0 μB", "r²SCAN in the perfect crystal": "4 C at 1.99–2.02 Å, 2.0 μB", "binding_eV": {"r²SCAN": 1.79, "HSE06": 1.84}}, "−2": {"r²SCAN at the core": "4 C at 2.04–2.10 Å, 1.0 μB, but not stable while the clean core is neutral, so the core itself may hold these carriers", "r²SCAN in the perfect crystal": "4 C at 2.01–2.03 Å, 1.0 μB"}, "−3": {"r²SCAN at the core": "not calculated", "r²SCAN in the perfect crystal": "4 C at 2.03–2.05 Å, 0.0 μB"}}, "charge_levels": {"about": "Transitions between the charges that count, in eV above the perfect crystal's valence edge, so with no shallow, hydrogen-like ones. HSE06 has only the charges that r²SCAN makes stable in or near its gap, at the core or in the crystal. The core's are given only within the window in which the clean core stays neutral, as judged by the clean array's bands and by opening a bond to trap two carriers. Here it's narrowed by a deeper trap, which separate runs found by relaxing a guest's charged form without the guest.", "r²SCAN": {"crystal's_gap": 2.61, "in_the_perfect_crystal": {"+1/0": 0.02, "0/−1": 0.97, "−1/−2": 1.63, "−2/−3": 2.35}, "window": [0.44, 1.7], "at_the_core": {"0/−1": 0.85}, "binding_eV_with_the_Fermi_level_at_the_window's_ends": [1.67, 1.73]}, "HSE06": {"crystal's_gap": 3.14, "in_the_perfect_crystal": {"+1/0": 0.05, "0/−1": 1.23, "−1/−2": 1.87, "−2/−3": 2.77}, "window": [0.46, 2.39], "at_the_core": {"0/−1": 1.12}, "binding_eV_with_the_Fermi_level_at_the_window's_ends": [1.73, 1.34]}}, "by_place": {"about": "r²SCAN's binding at each unlike place that it relaxed, with the charge −1 there and in the perfect crystal. The crystal has hexagonal and cubic sites, and the reference is the lower, so a place of the other sort includes their difference.", "columns": ["x from the core's middle (Å)", "y", "the clean site's volume (% over the crystal's)", "nearest atoms", "binding (eV)"], "rows": [[1.5, 0.2, 11.6, "4 C at 2.01–2.07 Å, with 0 μB, for 2 in the crystal", 1.79], [-1.6, 0.2, 9.1, "4 C at 2.01–2.04 Å, with 0 μB, for 2 in the crystal", 1.55], [1.7, 0.4, 1.2, "4 C at 1.98–2.05 Å", 0.39], [0.0, -2.2, -1.3, "4 C at 1.95–2.05 Å, with 0 μB, for 2 in the crystal", 0.37], [-4.4, 0.4, -3.1, "4 C at 1.95–2.02 Å, with 0 μB, for 2 in the crystal", -0.01], [-8.6, 8.0, -0.7, "4 C at 1.98–2.04 Å", -0.04, "between the dislocations"]]}, "structures_in_r²SCAN": {"about": "Of the main states. Atoms are given in Å from the guest, with z along the line, and at the core y normal to (0001). The crystal's nearest neighbours are 1.89 Å apart. A Löwdin charge depends on its basis, and suits only a comparison of the two places.", "clean_core": {"period_ang": 6.16, "in_6.16_ang_of_line": {"rings_of_3_4_5_or_7_atoms": {"5": 3}, "atoms_without_their_four_usual_neighbours": {"C bonded to 1 C and 3 Si": 2}}, "shortest_and_longest_bonds_ang": {"Si–C": [1.81, 1.98], "C–C": [1.74, 1.74]}, "least_and_greatest_bond_angle_deg": [89, 128]}, "at_the_core": {"ang_from_the_core's_middle": 1.5, "side": "level with its middle", "clean_site's_Voronoi_volume_percent_over_the_crystal's": 11.6, "clean_site's_neighbours": {"C": 4}, "electron's_potential_energy_at_the_clean_site_over_the_far_atoms'_eV": -0.25, "nearest_atoms": "4 C at 2.01–2.07 Å", "ang_off_its_site": 0.08, "host_atoms_that_moved_over_0.3_bonds": 0, "Lowdin_charge_e": 1.05, "moment_added_to_the_cell_muB": 0.0, "charge_correction_eV": 0.07, "atoms": ["Cu 0.00 0.00 0.00", "C 1.09 -0.69 1.54", "C 1.03 -0.52 -1.65", "C -1.56 -0.68 1.11", "C -0.21 2.01 -0.47", "Si 0.74 2.54 1.09", "Si -1.47 -2.45 0.39", "Si 0.10 0.03 2.92", "Si 1.11 -2.37 -1.43", "Si 2.74 0.07 1.35", "Si -3.13 0.11 0.62", "Si 1.14 -2.51 1.65", "Si 0.16 0.08 -3.21", "C -1.54 -0.73 2.74", "Si 2.74 0.11 -1.70", "C -0.12 1.93 2.66", "Si -1.97 2.55 -0.67", "C -0.66 -2.99 -1.28", "Si 0.76 2.60 -1.94"]}, "in_the_perfect_crystal": {"nearest_atoms": "4 C at 1.99–2.02 Å", "ang_off_its_site": 0.05, "host_atoms_that_moved_over_0.3_bonds": 0, "Lowdin_charge_e": 1.12, "moment_added_to_the_cell_muB": 2.0, "guest's_Hirshfeld_moment_muB": 0.62, "charge_correction_eV": 0.07, "atoms": ["Cu 0.00 0.00 0.00", "C 0.01 1.99 0.00", "C -0.93 -0.75 -1.62", "C -0.93 -0.75 1.62", "C 1.88 -0.74 0.00", "Si -0.87 2.48 -1.52", "Si -0.87 2.48 1.52", "Si 1.76 2.49 0.00", "Si -2.65 -0.05 -1.53", "Si -2.65 -0.05 1.54", "Si 0.00 -0.05 -3.06", "Si 0.00 -0.05 3.06", "Si 2.66 -0.05 -1.53", "Si 2.66 -0.05 1.53", "Si -0.88 -2.58 -1.54", "Si 1.78 -2.58 0.00", "Si -0.88 -2.58 1.54"]}}, "run_times": ["r²SCAN relaxation of the host alone in the dipole's cell, with a search for lower electronic states, in our DFT code (896 atoms): 552 s on 32 vCPUs (AMD EPYC).", "a search of a defect's sites and shapes, with the learned potential PET-MAD, 2 runs (896 atoms): 291 to 491 s each on 16 vCPUs (AMD EPYC).", "r²SCAN relaxation of the defect in the dipole's cell, with a search for lower electronic states, in our DFT code, 13 runs (896 atoms): 1,179 to 12,278 s each on 32 vCPUs (AMD EPYC, Intel Xeon).", "relaxations with a learned potential, and not DFT, 10 runs (896 atoms): 7 to 14 s each on one shared H100.", "r²SCAN relaxation of the defect in the dipole's cell, with a search for lower electronic states, in our DFT code, 3 runs (896 atoms): 94 to 338 s each on one H100.", "HSE06 single point of the defect in the dipole's cell, with a search for lower electronic states, in our DFT code, 3 runs (896 atoms): 82 to 95 s each on one H100.", "HSE06 single point of the host alone in the dipole's cell, with a search for lower electronic states, in our DFT code (896 atoms): 57 s on one H200.", "r²SCAN relaxation of carriers that the clean core traps, in the dipole's cell, with a search for lower electronic states, in our DFT code, 2 runs (896 atoms): 652 to 792 s each on 32 vCPUs (AMD EPYC).", "HSE06 single point of carriers that the clean core traps, in the dipole's cell, with a search for lower electronic states, in our DFT code (896 atoms): 57 s on one H200.", "dielectric-dependent r²SCAN hybrid single point of the defect in the dipole's cell, with a search for lower electronic states, in our DFT code (896 atoms): 129 s on one H100.", "dielectric-dependent r²SCAN hybrid single point of the host alone in the dipole's cell, with a search for lower electronic states, in our DFT code (896 atoms): 78 s on one H200.", "r²SCAN relaxation of the host alone in the perfect supercell, with a search for lower electronic states, in our DFT code (896 atoms): 455 s on 32 vCPUs (AMD EPYC).", "r²SCAN relaxation of the defect in the perfect supercell, with a search for lower electronic states, in our DFT code, 13 runs (896 atoms): 853 to 10,188 s each on 32 vCPUs (AMD EPYC, Intel Xeon).", "r²SCAN relaxation of the defect in the perfect supercell, with a search for lower electronic states, in our DFT code, 2 runs (896 atoms): 256 to 258 s each on one H100.", "HSE06 single point of the defect in the perfect supercell, with a search for lower electronic states, in our DFT code, 5 runs (896 atoms): 80 to 167 s each on one H100.", "HSE06 single point of the host alone in the perfect supercell, with a search for lower electronic states, in our DFT code (896 atoms): 61 s on one H200.", "dielectric-dependent r²SCAN hybrid single point of the defect in the perfect supercell, with a search for lower electronic states, in our DFT code (896 atoms): 147 s on one H100.", "dielectric-dependent r²SCAN hybrid single point of the host alone in the perfect supercell, with a search for lower electronic states, in our DFT code (896 atoms): 88 s on one H100."]}